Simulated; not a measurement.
{"material": "amorphous SiO₂/largely crystalline HfO₂ with an oxide layer of 50% Be and 50% C, at 3.6×10¹⁴ cations/cm²", "family": "thinner and thicker dipole layers between amorphous silica and largely crystalline hafnia", "design": {"dopant": "Be", "codopant": "C", "share": 50, "cations": 4}, "added_cations_1e14_per_cm2": {"Be": 1.81, "C": 1.81}, "method": "Learned potentials made this structure. NEP89 quenched the two films, and PET-MAD relaxed them, and then, with every mass set to 25 u, melted the middle of the stack at 5000 K, held it at 3200 K for 4.5 ps, cooled it to 1400 K in 9 ps and then to 100 K, and relaxed it. r²SCAN at 500 eV (PAW, Γ point, dipole correction) then relaxed it for up to 12 steps, towards 0.12 eV/Å. Atoms tagged 0 stayed where the potentials put them, and those tagged 2 moved as one body. The undoped stacks' and crystalline oxides' values were calculated beforehand in the DFT code, with the same PAW files. A threshold shift is the vacuum step of a blank, which is the same stack with a layer of HfO₂, less this stack's. In trials with C alone, at eight cations a cell, no chain of bonds joined the silica to the hafnia in 12 of 16 cells. The shift of such a cell is that of two separate faces with the oxide between them, and not of a bonded gate stack. About half of the carbon was free CO₂. The blank's layer has as many cations as this one. What HSE06 adds to the blank is taken from a blank with eight. No cell was tested for whether bonds still join the silica to the hafnia.", "check_against_measurements": "At this dose the method failed its check. With La, Al and Y, mean shifts from the blank were 0.165 V off, where predicting no shift gives 0.166, though the three came out in the measured order. From the stack with no layer, which wasn't the check's zero, they were 0.05 V off. The measured values were interpolated or scaled from other doses, and the other elements and quantities are unchecked at this one. No measured shift was compared for Be. No measured shift was compared for C.", "limits": "There is no silicon channel, gate metal or fixed charge, and the layer was put at the interface by hand. The potentials have no explicit long-range electrostatics. PET-MAD's energies favour large dipoles more than r²SCAN's do, so it probably exaggerates differences between layers. The slab's free faces can set its gap. The melt's height is fixed by an assumed volume for each oxide, which the added thickness mostly repeats.", "note": "This is one small glass. Its step scatters from glass to glass by 0.6 to 1.2 V, depending on the layer, so only the mean of many is a prediction. A state's shares are as the DFT code divides it among the atoms, and another division would give other shares.", "zero_of_the_shifts": "The blank only adds HfO₂ to HfO₂, which should shift nothing, yet its vacuum step lies 0.21 ± 0.05 V from that of the stack with no layer, for an unknown cause. So the zero of these shifts is unsure by about that much, and those from the blank were mostly more negative than the measured ones. This layer's mean shift is negative from the blank and positive from the stack with no layer, so the calculation doesn't show which way it moves a threshold.", "threshold_shift_of_all_cells_V": {"mean": -0.078, "standard_error": 0.097, "cells": 120, "mean_from_the_stack_with_no_layer": 0.145}, "r2SCAN": {"vacuum_step_hafnia_less_silica_eV": -1.456, "slab_gap_eV": 3.909, "highest_filled_state_shares": {"O": 0.95, "Si": 0.01, "Hf": 0.03, "C": 0.0, "Be": 0.01}, "lowest_empty_state_shares": {"O": 0.39, "Si": 0.0, "Hf": 0.59, "C": 0.02, "Be": 0.0}, "threshold_shift_V": -0.14, "largest_force_left_eV_per_angstrom": 0.116, "dopants": {"Be": {"effective_coordination_number": 3.2, "oxygen_bond_angstrom": 1.581, "share_of_its_oxygens_on_Si": 0.57, "share_of_its_oxygens_on_Hf": 0.71}, "C": {"effective_coordination_number": 2.96, "oxygen_bond_angstrom": 1.283, "share_of_its_oxygens_on_Si": 0.17, "share_of_its_oxygens_on_Hf": 0.83}}, "Si_O_Si_bridges": 43, "oxygens_on_one_Si": 10, "O_O_bonds": 0}, "structure_from_the_learned_potentials": {"cell_angstrom": [10.5, 10.5, 28.0], "elements": "O O Si O O O O O O Si Si O Si Si Si O O O Si O O O Si O O O Si Si O O Si O O O Si O Si O O Si O O O O O Si O Si O Si Si O O Si Si Si O O O O O Si O O O O Si Si O O O O Hf O O Hf Hf O O Hf O O O Hf O O O O O O O O O Hf O O O Hf Hf O O Hf O Hf O O Hf O Hf O Hf O O O Hf O Hf Hf O O O O O Hf Hf O Hf Hf Hf Hf O O O O O O Hf O O O O Hf O O O C O O Be O Be O O C", "tags": "0111101110000010111110111110000101101110001000100110001101101110110101012112212111112221121122221122211112222121211112222211211211111122112222221111111111", "positions_angstrom": [[4.499, 5.243, 8.241], [2.134, 2.734, 9.728], [5.632, 3.96, 12.294], [10.125, 9.081, 11.71], [2.107, 8.108, 11.649], [5.368, 9.921, 8.071], [7.003, 4.368, 13.104], [8.978, 0.438, 10.523], [1.278, 9.156, 13.812], [0.792, 3.009, 8.892], [7.914, 2.068, 6.617], [8.447, 5.785, 8.751], [2.76, 0.124, 5.877], [0.438, 2.083, 6.107], [7.908, 6.77, 9.937], [2.792, 8.955, 5.464], [2.776, 5.941, 13.887], [8.451, 8.309, 9.798], [0.785, 8.327, 12.524], [8.39, 6.291, 11.445], [10.468, 0.681, 14.928], [0.823, 3.657, 5.722], [3.553, 8.127, 10.955], [5.81, 0.882, 10.071], [7.43, 9.162, 11.988], [8.817, 2.36, 12.255], [2.161, 2.378, 11.299], [3.788, 9.513, 8.265], [1.086, 4.467, 8.173], [6.609, 2.054, 5.612], [2.963, 7.455, 6.294], [6.294, 6.724, 9.734], [4.731, 3.863, 5.987], [5.945, 2.458, 11.948], [4.942, 5.806, 9.738], [4.02, 1.155, 5.459], [2.842, 4.394, 13.487], [8.208, 6.444, 14.257], [4.833, 8.199, 11.992], [8.201, 5.135, 7.294], [9.337, 1.757, 5.864], [6.716, 5.608, 6.725], [0.801, 1.547, 11.644], [8.079, 3.522, 7.321], [2.84, 0.066, 7.496], [6.01, 0.874, 8.487], [5.242, 4.703, 10.909], [5.057, 2.26, 6.145], [9.622, 5.495, 6.523], [9.737, 1.793, 11.114], [5.084, 1.215, 11.478], [3.342, 8.028, 7.772], [1.396, 0.926, 5.417], [5.08, 5.308, 6.712], [0.434, 9.655, 15.088], [9.142, 6.149, 12.886], [7.493, 1.018, 7.808], [3.5, 1.497, 11.503], [4.467, 4.01, 13.446], [1.676, 6.366, 6.311], [3.702, 6.697, 10.228], [5.956, 9.152, 12.664], [9.986, 2.832, 9.842], [4.261, 6.503, 5.914], [3.583, 9.372, 9.893], [0.022, 6.98, 13.005], [0.707, 5.04, 6.661], [8.723, 9.409, 10.992], [0.707, 1.94, 7.689], [2.292, 3.809, 12.068], [5.08, 1.998, 7.758], [5.335, 0.114, 12.615], [9.078, 4.773, 21.044], [5.941, 2.376, 18.653], [8.824, 3.235, 14.919], [3.827, 2.186, 22.15], [7.327, 2.187, 22.152], [3.967, 4.15, 16.884], [5.576, 6.135, 22.525], [0.476, 2.534, 18.647], [8.953, 10.081, 18.998], [5.433, 10.341, 18.791], [2.351, 2.32, 18.731], [9.277, 1.656, 16.15], [0.323, 8.91, 20.768], [9.079, 3.331, 22.574], [3.826, 8.909, 20.765], [7.629, 5.48, 16.758], [9.71, 4.659, 13.186], [3.831, 6.187, 20.566], [10.386, 5.994, 16.264], [5.585, 4.943, 18.912], [7.321, 8.908, 20.767], [9.071, 10.022, 21.051], [7.325, 6.189, 20.566], [9.072, 0.887, 22.524], [0.148, 3.312, 16.826], [0.339, 9.442, 18.303], [5.574, 10.025, 21.054], [7.331, 3.659, 20.758], [2.076, 3.328, 22.568], [0.126, 4.359, 15.112], [4.464, 7.62, 18.458], [6.644, 5.094, 14.994], [0.122, 0.878, 17.636], [0.327, 6.19, 20.565], [5.579, 4.775, 21.043], [5.575, 0.89, 22.53], [0.323, 7.432, 22.154], [8.497, 2.411, 18.15], [3.825, 7.433, 22.154], [9.586, 8.77, 15.286], [9.071, 8.577, 22.579], [1.944, 4.995, 18.874], [8.667, 7.336, 16.191], [5.172, 6.22, 15.018], [7.294, 0.692, 18.406], [0.325, 2.186, 22.148], [2.074, 6.133, 22.521], [3.829, 3.657, 20.756], [2.075, 0.886, 22.521], [0.323, 0.938, 20.565], [6.232, 8.754, 14.24], [7.319, 4.104, 18.267], [7.321, 7.433, 22.155], [9.535, 7.754, 17.97], [0.293, 6.132, 18.333], [2.074, 10.02, 21.049], [4.158, 1.445, 18.594], [3.204, 8.564, 17.389], [2.325, 10.027, 18.819], [9.207, 4.809, 18.934], [1.562, 7.674, 18.438], [4.35, 1.995, 16.539], [3.832, 0.938, 20.567], [2.074, 8.576, 22.577], [3.826, 5.78, 18.319], [3.071, 6.701, 16.531], [7.322, 0.939, 20.568], [0.327, 3.658, 20.754], [5.572, 8.58, 22.583], [2.078, 4.772, 21.043], [9.075, 6.135, 22.523], [5.577, 3.333, 22.569], [5.988, 3.489, 16.209], [4.733, 3.21, 16.537], [1.336, 9.347, 16.422], [6.756, 8.249, 16.305], [3.628, 6.35, 15.103], [7.71, 0.539, 16.489], [8.595, 3.456, 13.244], [1.878, 3.664, 14.585], [4.704, 9.039, 15.866], [5.865, 8.677, 15.507]]}, "structure_after_r2SCAN": {"cell_angstrom": [10.5, 10.5, 28.0], "elements": "O O Si O O O O O O Si Si O Si Si Si O O O Si O O O Si O O O Si Si O O Si O O O Si O Si O O Si O O O O O Si O Si O Si Si O O Si Si Si O O O O O Si O O O O Si Si O O O O Hf O O Hf Hf O O Hf O O O Hf O O O O O O O O O Hf O O O Hf Hf O O Hf O Hf O O Hf O Hf O Hf O O O Hf O Hf Hf O O O O O Hf Hf O Hf Hf Hf Hf O O O O O O Hf O O O O Hf O O O C O O Be O Be O O C", "tags": "0111101110000010111110111110000101101110001000100110001101101110110101012112212111112221121122221122211112222121211112222211211211111122112222221111111111", "positions_angstrom": [[4.499, 5.243, 8.241], [2.14, 2.704, 9.7], [5.647, 4.027, 12.232], [10.155, 9.079, 11.494], [2.144, 8.132, 11.618], [5.368, 9.921, 8.071], [7.031, 4.469, 12.986], [8.982, 0.519, 10.48], [1.238, 9.353, 13.633], [0.792, 3.009, 8.892], [7.914, 2.068, 6.617], [8.447, 5.785, 8.751], [2.76, 0.124, 5.877], [0.438, 2.083, 6.107], [7.89, 6.861, 9.838], [2.792, 8.955, 5.464], [2.772, 6.053, 13.758], [8.398, 8.406, 9.656], [0.792, 8.416, 12.408], [8.384, 6.444, 11.351], [10.425, 0.889, 14.754], [0.823, 3.657, 5.722], [3.587, 8.153, 10.935], [5.82, 0.905, 10.071], [7.461, 9.235, 11.898], [8.799, 2.428, 12.236], [2.171, 2.402, 11.279], [3.788, 9.513, 8.265], [1.086, 4.467, 8.173], [6.609, 2.054, 5.612], [2.963, 7.455, 6.294], [6.278, 6.799, 9.65], [4.731, 3.863, 5.987], [5.902, 2.507, 11.944], [4.95, 5.853, 9.698], [4.02, 1.155, 5.459], [2.87, 4.497, 13.398], [8.207, 6.583, 14.116], [4.885, 8.236, 11.945], [8.201, 5.135, 7.294], [9.337, 1.757, 5.864], [6.716, 5.608, 6.725], [0.789, 1.622, 11.653], [8.079, 3.522, 7.321], [2.84, 0.066, 7.496], [6.01, 0.874, 8.487], [5.278, 4.742, 10.839], [5.057, 2.26, 6.145], [9.622, 5.495, 6.523], [9.731, 1.86, 11.106], [5.071, 1.252, 11.461], [3.342, 8.028, 7.772], [1.396, 0.926, 5.417], [5.08, 5.308, 6.712], [0.372, 9.858, 14.889], [9.149, 6.279, 12.768], [7.493, 1.018, 7.808], [3.483, 1.487, 11.495], [4.51, 4.159, 13.409], [1.676, 6.366, 6.311], [3.709, 6.724, 10.211], [6.0, 9.218, 12.59], [9.985, 2.895, 9.838], [4.261, 6.503, 5.914], [3.593, 9.403, 9.886], [0.034, 7.092, 12.952], [0.707, 5.04, 6.661], [8.727, 9.472, 10.868], [0.707, 1.94, 7.689], [2.373, 3.855, 11.987], [5.08, 1.998, 7.758], [5.343, 0.16, 12.597], [9.096, 5.077, 20.853], [5.907, 2.612, 18.464], [8.831, 3.483, 14.813], [3.844, 2.49, 21.959], [7.344, 2.491, 21.961], [3.977, 4.382, 16.702], [5.593, 6.439, 22.334], [0.491, 2.82, 18.487], [8.966, 10.359, 18.813], [5.446, 10.577, 18.633], [2.362, 2.616, 18.607], [9.296, 1.893, 16.001], [0.34, 9.213, 20.577], [9.097, 3.634, 22.383], [3.844, 9.212, 20.574], [7.608, 5.701, 16.588], [9.722, 4.783, 13.009], [3.848, 6.491, 20.375], [10.379, 6.228, 16.098], [5.602, 5.214, 18.725], [7.338, 9.211, 20.576], [9.089, 10.325, 20.86], [7.342, 6.492, 20.375], [9.09, 1.191, 22.333], [0.17, 3.58, 16.669], [0.341, 9.717, 18.112], [5.592, 10.329, 20.864], [7.349, 3.962, 20.567], [2.093, 3.632, 22.377], [0.151, 4.597, 14.95], [4.454, 7.87, 18.242], [6.618, 5.268, 14.842], [0.16, 1.158, 17.472], [0.344, 6.493, 20.374], [5.597, 5.079, 20.852], [5.593, 1.194, 22.34], [0.341, 7.736, 21.964], [8.494, 2.658, 17.968], [3.843, 7.737, 21.963], [9.526, 8.963, 15.042], [9.088, 8.88, 22.388], [1.959, 5.285, 18.69], [8.653, 7.55, 16.03], [5.166, 6.422, 14.911], [7.283, 0.941, 18.222], [0.342, 2.489, 21.957], [2.092, 6.437, 22.33], [3.846, 3.961, 20.565], [2.092, 1.19, 22.33], [0.34, 1.242, 20.374], [6.313, 8.842, 14.16], [7.316, 4.338, 18.1], [7.339, 7.736, 21.964], [9.55, 8.028, 17.764], [0.312, 6.412, 18.143], [2.092, 10.324, 20.858], [4.111, 1.645, 18.379], [3.195, 8.817, 17.19], [2.402, 10.336, 18.566], [9.228, 5.076, 18.747], [1.561, 7.979, 18.291], [4.318, 2.22, 16.343], [3.85, 1.242, 20.376], [2.092, 8.88, 22.386], [3.847, 6.027, 18.116], [3.022, 6.932, 16.352], [7.34, 1.242, 20.377], [0.344, 3.962, 20.563], [5.589, 8.883, 22.392], [2.096, 5.076, 20.852], [9.093, 6.439, 22.332], [5.595, 3.636, 22.378], [5.989, 3.682, 16.046], [4.726, 3.426, 16.357], [1.266, 9.562, 16.231], [6.746, 8.475, 16.26], [3.62, 6.519, 14.956], [7.732, 0.767, 16.321], [8.598, 3.597, 13.151], [1.882, 3.794, 14.486], [4.724, 9.265, 15.694], [5.891, 8.865, 15.408]]}, "run_times": ["melt and quench of 2 cells with the learned potential PET-MAD, 64 runs (154 atoms): 2,190 to 4,213 s each on 4 vCPUs (AMD EPYC, Intel Xeon).", "r²SCAN relaxation, 121 runs (154 atoms): 111 to 4,008 s each on 16 vCPUs (AMD EPYC, Intel Xeon).", "HSE06 single point, 4 runs (154 atoms): 328 to 388 s each on 16 vCPUs (AMD EPYC)."]}